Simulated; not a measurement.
{"formula": "Cu2Zn3", "space_group": "Imma", "property": "plasma frequency and Fermi velocity", "method": {"name": "r²SCAN", "program": "The DFT code and BoltzTraP2 26.3.1", "known_error": "In our tests on 28 metals, its plasma frequencies missed the measured ones by 13% in the median and were mostly too high, most of all in the magnets Fe and FeSn, at 1.7 and 2.6 times the measured."}, "notes": ["BoltzTraP2 interpolated the bands from 4703 irreducible k-points. The sums over the Fermi surface are at 300 K, without spin–orbit coupling. The plasma frequency is Drude's, unscreened. All electrons are taken to have one mean free path λ, which isn't calculated. Correlations that make electrons heavier are left out."], "caution": "The crystal's structure or ground state is in some doubt; see the notes after the results.", "values": {"plasma_frequency_eV": 7.29, "rms_fermi_velocity_1e5_m_per_s": 10.5, "resistivity_times_mean_free_path_1e-16_ohm_m2": 10.1, "lowest_plasma_frequency_eV": 6.14, "highest_plasma_frequency_eV": 7.82, "resistivity_times_mean_free_path_along_best_axis_1e-16_ohm_m2": 8.95, "resistivity_times_mean_free_path_along_worst_axis_1e-16_ohm_m2": 13.4}, "structure": {"cell": {"a": 3.897, "b": 6.234, "c": 11.212}, "sites": [["Cu", "4e", 0, 0.25, 0.1773], ["Cu", "4e", 0, 0.25, 0.4765], ["Zn", "4a", 0, 0, 0], ["Zn", "8h", 0, 0.048, 0.6721]], "relaxed_in": "r²SCAN", "starting_structure": "a calculated one from the Alexandria database"}, "ground_state": {"method": "r²SCAN", "program": "dft", "energy_above_hull_meV_per_atom": 70, "magnetic_order": "none"}, "notes_on_the_results": {"notes": ["The plasma frequency is 7.82 eV along a, 7.78 along b and 6.14 along c, with a root mean square of 7.29. On their own k-mesh, these sums have 0.25 states per eV and atom at the Fermi level.", "The resistivity times λ is 8.95 × 10⁻¹⁶ Ω m² along b, 9.01 along a and 13.4 along c, with a harmonic mean of 10.1.", "The remaining notes are on the crystal's structure and ground state.", "The crystal's relaxation began in space group C2/c with 10 atoms in the primitive cell, and ended within 0.03 Å of the higher symmetry of space group Imma.", "Another structure of this formula, one from Alexandria in space group Fdd2, lies 10 meV per atom below the crystal."]}, "run_times": {"this_property": ["r²SCAN single point with band energies (10 atoms, 320 k-points, bands at 98 k-points): 36 s on 4 vCPUs (Intel Xeon).", "r²SCAN single point with band energies, 12 runs (10 atoms, 320 k-points): from 18 s (bands at 320 k-points) to 59 s (bands at 645 k-points) on 16 vCPUs (Intel Xeon), summing to 6.1 min.", "BoltzTraP2, band interpolation and Boltzmann transport, 4 runs (10 atoms, 7 bands): from 16 s (249 irreducible k-points) to 38 s (1,737 irreducible k-points) on 4 vCPUs (AMD EPYC), summing to 93 s.", "BoltzTraP2, band interpolation and Boltzmann transport (10 atoms, 7 bands, 4,703 irreducible k-points): 74 s on 32 vCPUs (AMD EPYC).", "Together these used 2.4 vCPU-hours."]}}